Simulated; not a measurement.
{"film": "amorphous In–Si oxide (In:Si = 5:1)", "defect": "one H in an oxygen vacancy", "series": "Single H atoms in oxygen vacancies in amorphous In–Si oxide (In:Si = 5:1), from site to site", "method": "Plane-wave PAW DFT in our DFT code, at the one k-point (¼, ¼, ¼) and at the film's own fixed lattice. r²SCAN found the structures, with the middle of a smooth cutoff at 330 eV in the searches and then at 540 eV. HSE06, DD-PBE0 and HISS are single points at those structures, at 510 eV. DD-PBE0 has 1/ε∞ = 0.274 of exact exchange, by the film's calculated ε∞, and HISS is a double range-separated hybrid. An even number of electrons was relaxed without spin, and then tested for a lower magnetic state in r²SCAN, but in the hybrids only at saddles with a narrow gap. \"HSE06, relaxed\" is no single point, but has each structure converged again in HSE06. At each charge DFT relaxed starting structures about the site, and for a full shell that stayed there a learned potential proposed more. The lowest form at the site was taken, which needn't be the lowest in the cell. Where hops were searched, it then settled, step by step, into any lower minimum that it reaches with its electrons kept, either over less than 0.2 eV or, if that minimum is no hop away, by a way no higher than its lowest hop. Values are for the settled form unless they say otherwise. Only forms with the H on metal were searched, and a hydroxyl beside trapped electrons may lie lower, as one did by 1.1 eV in r²SCAN in a cell of amorphous SnO₂. Further electrons count as the defect's if a metal within 4.2 Å of the H has a good share of them, so their trap may be a new bond beside it. Some starts at −1 moved metals, an O or the H by 1 to 3 Å to make room for one, and how fast such a form arises is unknown. The learned potential followed up only the first round of those starts, and only where that gave a new or lower form. A formation energy has the Fermi level at the conduction edge, counts O from ½O₂ and H from ½H₂ at rest, and has Kumagai and Oba's correction for a charge's images. A level (q/q′) is the Fermi level at which those charges tie. Levels are counted from the same method's conduction edge in the perfect cell, with its atoms at rest, so a negative one is in the gap and a positive one in the band. That edge is at Γ, from a 2×2×2 mesh. Electrons that spread over more than a quarter of the atoms are the band's, and give no value. Atoms' shares and charges, lengths and harmonic wavenumbers are r²SCAN's. A free energy adds the ideal gas and three modes for each atom that comes or goes, and no other change in the film's vibrations or edges. To see whether the glass itself had relaxed, each full shell's form was undone, with any missing O put back in the best of up to 25 holes. A form one hop away wasn't, and may include such a gain. It's the end of one of the lowest few hops, and others may end lower. A metal counts as bonded to O and to H within 2.65 and 2.45 Å for In and 2.15 and 1.95 Å for Si. A bond to O is broken or made if it passes that by 0.15 Å on both sides. Coordinates are in Å from the O, the vacant site, the H or the middle of two H.", "film's_making": "The film is modelled by 6 cubic and periodic cells of 155 atoms, with no surface and no hydrogen of their own. They're fully oxidised (In at +3, Si at +4), so no cation dopes them, and they have no carriers. A learned potential cooled each from a melt, at 30 K/ps from 1,900 to 700 K, at no pressure. Its cations began mixed at random, and cells so small can't show whether they would separate. r²SCAN relaxed the cells to zero pressure, though a cube keeps a shear stress, mostly of 1 to 2 GPa, and aged them: it put a vacancy (neutral, and +2) or a proton at each O, or a hydride beside each metal atom, relaxed, undid that and relaxed again, and kept forms that were over 0.04 eV lower with no O–O or metal–metal bond. A wider search can still find lower ones. A sputtered or ALD film isn't made so, and its structure may differ.", "known_errors": "A random sample of defects was repeated, across some tens of amorphous oxides of In or Sn with various other cations. At the same structures, 34 r²SCAN levels differed in VASP by 0.03 eV, and 70 formation energies by 0.05 (root mean squares; 2 and 4% of the gap). From each method's conduction edge, 136 levels lay on average 0.53 eV higher in r²SCAN than in the RPA with G₀W₀'s edge, and 0.38 higher in HSE06 (20 and 14% of G₀W₀'s gap). DD-PBE0's and HISS's differed from the RPA's by 2 and 4% of it (root mean squares), though their gaps are 19 and 23% wider. None of those was a one-electron level, or that of a hydroxyl's own search. The following tests are of the same methods in amorphous In–Ga–Zn oxides, and not in this film. At 34 sites r²SCAN's search was repeated with twice the effort and another seed. Of their 60 forms, 49 kept their energy within 0.05 eV. Seven came out lower, by up to 0.4 eV (about 30% of r²SCAN's gap), and four higher, by up to 0.75. Forms in five compositions were relaxed again in cells eight times as large, in r²SCAN at the lower cutoff and with no new search. Some bare vacancies then gave their electrons to the band, and fell by 0.4 to 1.5 eV (30% of r²SCAN's gap or more), so the small cell can hold forms that a film wouldn't. They were all three neutral ones whose filled level lay within 0.3 eV of the conduction edge, three of 13 from there to 0.7, and seven of nine at +1 within 0.6, but none of 13 deeper forms. With electrons kept at the defect, 39 levels moved by 0.05 eV (root mean square; 4% of that gap), and 81 formation energies by 0.06, but 20 others, in which more than five atoms move over 0.5 Å, by 0.18 (15%). Those tests were made before starts that rearrange the film were added at −1. With about twice the starts, that form's energy then stayed within 0.05 eV at 11 of 16 sites, fell at two, by up to 0.7 eV (about half of r²SCAN's gap), and rose at three, by up to 0.5. In cells eight times as large, 20 forms with two electrons trapped beside one H were relaxed again too. Five of the nine whose filled level lay over r²SCAN's conduction edge or within 0.3 eV of it gave them to the band, but none of 11 deeper ones. With their electrons kept, their levels moved by 0.05 eV (root mean square; 3% of r²SCAN's gap).", "lab_check": "Nothing that this method gives for defects in this film has been checked against measurements. Against six measured amorphous oxides with Sn or Mg, HSE06's gaps were on average 31% too narrow, and HISS's and DD-PBE0's 12 and 15% off (root mean squares). What follows is of the same method in oxides of In, Ga and Zn alone. We found no measured thermodynamic level or formation energy of this defect in an amorphous film, so those and their trends with composition are unchecked. In crystalline ZnO, r²SCAN makes H on an O site a shallow donor, as is observed. Five of hydrogen's harmonic wavenumbers in crystalline ZnO and In₂O₃ were 5.3% from measured ones in r²SCAN (root mean square, with the stretches' anharmonicity taken out), which just misses our bar of 5%. This defect's two were 8% low and 5% high. HSE06's gap of amorphous InGaZnO₄ is 21% under measured ones, and DD-PBE0's and HISS's are 8 to 9% over.", "cell": {"atoms": "In50 Si10 O95", "side_Å": 12.62, "film's_density_g/cm³": 6.14}, "site": "cell 6, site 98 (In3), an O that was chosen at random, apart from its cell's others", "that_O_in_the_perfect_film": {"its_metals_(and_how_many_O_each_has)": "In at 2.06 Å (6 O), In at 2.07 Å (6 O), In at 2.09 Å (6 O)", "Bader_charge_e": -1.26, "electron's_potential_energy_over_the_mean_at_O_eV": 0.46, "atoms_within_3.5_Å_xyz": "O 0.00 0.00 0.00; In 0.47 -1.99 -0.21; In 1.36 1.54 -0.23; In -0.98 0.55 1.76; O -0.52 2.49 0.59; O -1.25 -1.88 1.56; In -2.41 -0.45 -1.25; O 0.60 1.08 -2.53; O -1.03 -1.74 -1.96; O -2.77 0.56 0.53; O 1.49 -1.89 1.61; O 0.73 1.08 2.87; O 1.55 -2.16 -2.09; O 3.06 0.72 -1.36"}, "cell's_gap_eV": {"r²SCAN": 1.28, "HSE06": 2.3, "DD-PBE0": 3.24, "HISS": 3.28, "HSE06, relaxed": 2.37}, "calculated_static_permittivity_in_the_correction": 13.7, "charges": [{"charge": "+1", "starting_structures": "26", "hydrogen_is": "H on metal", "hydrogen": [{"nearest_O_Å": 2.55, "its_metals": "In at 1.93 Å (5 O), In at 2.00 Å (5 O), In at 2.18 Å (5 O)", "Bader_charge_e": -0.48}], "from_the_chosen_site_Å": 0.39, "film's_change": {"furthest_move": "In by 0.23 Å"}, "atoms_within_3.5_Å_xyz": "H 0.00 0.00 0.00; In 1.06 1.57 -0.38; In 0.12 -1.96 -0.37; In -1.34 0.55 1.62; O -0.84 2.37 0.41; O 1.14 -1.82 1.42; O -1.55 -1.78 1.31; O 0.20 1.10 -2.57; O -1.36 -1.60 -1.98; O 0.38 1.02 2.68; O -3.06 0.54 0.33; O 2.70 0.74 -1.51; O 1.18 -2.13 -2.24; In -2.98 -0.48 -1.47; O 2.47 1.92 1.25", "H's_wavenumbers_cm⁻¹": [1380, 877, 672], "formation_energy_eV": {"r²SCAN": 2.61, "HSE06": 2.62, "DD-PBE0": 3.05, "HISS": 3.31, "HSE06, relaxed": 2.67}, "of_which_the_images'_correction_in_r²SCAN_eV": 0.1, "a_lower_form_one_hop_away": {"hop": "from H on metal to a hydroxyl", "barrier_in_r²SCAN_eV": 1.48, "formation_energy_eV": {"r²SCAN": 2.3, "HSE06": 2.3, "DD-PBE0": 2.78, "HISS": 3.24, "HSE06, relaxed": 2.33}}, "to_add_for_a_free_energy_eV": {"for its O, against 0.2 bar of O₂": {"100 °C": -0.4}, "for its H, against 0.05 bar of H₂": {"100 °C": 0.3, "250 °C": 0.42}, "note": "Those two gases can't be in equilibrium together. In H₂, water sets a far lower potential for O, which wasn't calculated."}}, {"charge": "0", "starting_structures": "9, of which 6 gave electrons to the conduction band", "hydrogen_is": "H on metal", "hydrogen": [{"nearest_O_Å": 2.59, "its_metals": "In at 1.97 Å (5 O), In at 2.09 Å (5 O), In at 2.19 Å (5 O)", "Bader_charge_e": -0.5}], "trapped_electrons": {"of_the_highest_filled_level": "In with 4 O has 27% (and gains 0.49 e), In with 5 O has 10% (and gains 0.22 e)", "closest_of_those_metals": "In–In at 2.90 Å, against 3.37 in the perfect film"}, "from_the_chosen_site_Å": 0.48, "film's_change": {"furthest_move": "O by 2.37 Å", "move_over_0.5_Å": "5 O and 2 In", "bonds_broken": "8 In–O", "bonds_made": "5 In–O"}, "trapped_electrons'_Kohn–Sham_level_eV": {"r²SCAN": -0.73, "HSE06": -1.32, "DD-PBE0": -2.19, "HISS": -2.01, "HSE06, relaxed": -1.33}, "formation_energy_eV": {"r²SCAN": 5.64, "HSE06": 5.51, "DD-PBE0": 5.56, "HISS": 5.89, "HSE06, relaxed": 5.49}}, {"charge": "−1", "starting_structures": "101, of which 71 gave electrons to the conduction band, 1 trapped their charge elsewhere in the film and 2 went to another place or bonding", "hydrogen_is": "H on metal", "hydrogen": [{"nearest_O_Å": 2.23, "its_metals": "In at 1.76 Å (4 O), In at 2.36 Å (5 O), In at 2.36 Å (7 O)", "Bader_charge_e": -0.42}], "trapped_electrons": {"of_the_highest_filled_level": "In with 5 O has 17% (and gains 0.52 e), In with 5 O has 14% (and gains 0.45 e), In with 5 O has 7% (and gains 0.20 e)", "closest_of_those_metals": "In–In at 3.15 Å, against 3.23 in the perfect film"}, "from_the_chosen_site_Å": 2.61, "film's_change": {"furthest_move": "O by 1.18 Å", "move_over_0.5_Å": "2 O", "bonds_broken": "2 In–O", "bonds_made": "1 In–O"}, "atoms_within_3.5_Å_xyz": "H 0.00 0.00 0.00; In -0.91 -1.42 0.52; O -1.15 1.76 -0.74; In 0.83 1.51 -1.62; In -0.90 1.72 1.34; O 2.32 0.25 -0.71; O -1.05 -0.25 2.30; O 0.69 -2.57 -0.11; O 0.27 -0.22 -2.71; In 1.76 -1.64 -1.64; O 1.18 1.53 2.29; O -2.33 -1.66 -1.03; In -3.13 0.42 -0.83; O -3.08 1.16 1.15", "H's_wavenumbers_cm⁻¹": [1687, 815, 601], "trapped_electrons'_Kohn–Sham_level_eV": {"r²SCAN": -0.06, "HSE06": -0.5, "DD-PBE0": -1.3, "HISS": -0.92, "HSE06, relaxed": -0.68}, "formation_energy_eV": {"r²SCAN": 5.2, "HSE06": 4.86, "DD-PBE0": 4.54, "HISS": 4.99, "HSE06, relaxed": 4.81}, "of_which_the_images'_correction_in_r²SCAN_eV": 0.06, "to_add_for_a_free_energy_eV": {"for its O, against 0.2 bar of O₂": {"100 °C": -0.4}, "for its H, against 0.05 bar of H₂": {"100 °C": 0.31}, "note": "Those two gases can't be in equilibrium together. In H₂, water sets a far lower potential for O, which wasn't calculated."}}], "level_(+1/−1)_from_the_conduction_edge_eV": {"r²SCAN": 1.3, "HSE06": 1.12, "DD-PBE0": 0.74, "HISS": 0.84, "HSE06, relaxed": 1.07}, "that_level_with_the_lower_forms_one_hop_away_eV": {"r²SCAN": 1.45, "HSE06": 1.28, "DD-PBE0": 0.88, "HISS": 0.87, "HSE06, relaxed": 1.24}, "stable_charge_at_the_conduction_edge,_before_any_hop": {"r²SCAN": "+1", "HSE06": "+1", "DD-PBE0": "+1", "HISS": "+1", "HSE06, relaxed": "+1"}, "those_methods_agree_on_it": true, "formation_energy_of_this_site's_vacancy_with_no_H,_before_any_settling_elsewhere,_by_charge_eV": {"+2": {"r²SCAN": 2.58, "HSE06": 2.69, "DD-PBE0": 3.53, "HISS": 3.81}, "0": {"r²SCAN": 3.28, "HSE06": 3.16, "DD-PBE0": 3.26, "HISS": 3.79, "HSE06, relaxed": 3.13}}, "energy_of_filling_it_from_H₂,_for_each_H,_with_electrons_at_the_conduction_edge_eV": {"from charge 0 to +1": {"r²SCAN": -0.67, "HSE06": -0.53, "DD-PBE0": -0.2, "HISS": -0.47, "HSE06, relaxed": -0.47}, "from charge +2 to +1": {"r²SCAN": 0.03, "HSE06": -0.06, "DD-PBE0": -0.48, "HISS": -0.5}}, "notes": ["At charge 0, the program warns of unconfirmed_state in r²SCAN, HSE06, DD-PBE0 and HISS.", "At charge −1, in r²SCAN, the highest filled level lies over the conduction edge or within 0.3 eV of it, so in a larger cell the band may take its electrons.", "At charge −1, a start whose charge was trapped further off, and so doesn't count as this defect's, lay 0.4 eV lower in the search."], "note_on_the_runs": "A run of rough relaxations has up to four, with the time of all and the steps of the longest.", "run_times": ["rough r²SCAN relaxations of a search, in our DFT code, 55 runs (155 atoms): 52 to 2,182 s each on 4 vCPUs (AMD EPYC, AMD EPYC 9755, Intel Xeon).", "relaxations with a learned potential, and not DFT, 2 runs (155 atoms): 6 to 7 s each on one shared H100.", "r²SCAN relaxation and single point, in our DFT code, 6 runs (155 atoms): 136 to 811 s each on 8 vCPUs (AMD EPYC, AMD EPYC 9755, Intel Xeon).", "single points in HSE06, DD-PBE0, HISS, with the search for lower states, in our DFT code, 6 runs (155 atoms): 41 to 159 s each on one H100.", "HSE06 relaxation and single point, in our DFT code, 6 runs (155 atoms): 21 to 59 s each on one H100.", "r²SCAN force constants by finite differences, in our DFT code, 3 runs (155 atoms): 139 to 310 s each on 8 vCPUs (AMD EPYC, Intel Xeon).", "the molecule O₂ in each method, in our DFT code (2 atoms): 195 s on 8 vCPUs (AMD EPYC).", "the molecule H₂ in each method, in our DFT code (2 atoms): 158 s on 8 vCPUs (AMD EPYC).", "single points in r²SCAN, HSE06, DD-PBE0, HISS, with the search for lower states, in our DFT code (155 atoms): 106 s on one H100.", "single points in HSE06, with the search for lower states, in our DFT code (155 atoms): 36 s on one H100."]}